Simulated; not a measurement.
{"step": "HfH(Cp)* → Hf(Cp)* + H*", "abbreviations": {"Cp": "cyclopentadienyl, C5H5"}, "face": "HfN(100)", "about": "Part of a network of reactions for the thermal atomic layer deposition of HfN on itself. The slab was cut from the crystal at rev-vdW-DF2's lattice (a = 4.529 Å), and is 6.9 Å thick, with its lowest 50% of atoms held and Hf and N outermost. In rev-vdW-DF2 it had the lowest surface energy of 6 endings with the film's own formula, of 6 low-index faces that aren't polar, each in its smallest cell. In rev-vdW-DF2's tests of this slab with Cl, CO and an adatom, a finer k-mesh than the energies' moved an energy of adsorption by up to 0.02 eV (1.1%), a wider cell (where the site was the same) by 0.01 eV (0.6%), and more held layers by 0.07 eV (3.0%), where the percentages are of those energies' mean size. Its low work function can bring the program's warning of density in the vacuum, but 7.5 Å more vacuum moved the energies of NH₃, NH₂ and Br by at most 0.001 eV (0.1% of their binding). Vibrations are taken on a rigid slab, so by the reduced mass the stretch of a bond to one of its N, other than H's, can be a quarter or more too low.", "method": "Plane-wave PAW DFT in our DFT code. rev-vdW-DF2 made the structures and vibrations, from starts that learned potentials proposed, and r²SCAN+rVV10, optB88-vdW and RPBE are single points on those structures. optB88-vdW is close kin to rev-vdW-DF2, so their agreement shows little, and RPBE has no dispersion, so it binds large fragments too weakly. A star marks what is adsorbed. Each fragment is alone in its cell on a clean face, where a film that grows is crowded and rough. Energies are electronic, with no zero-point energy unless they say so. The slab is Hf40N40, with its lowest 40 atoms held, in a cell of 1.03 nm² by 25 Å, with a dipole correction. Its k-mesh is 2×2 shifted for structures and 3×3 for energies, which are extrapolated from a Gaussian smearing of 0.2 eV. Each energy had a search for lower electronic states. rev-vdW-DF2's also tested for a magnet, and the other methods have spin only where it found one. Wavenumbers are with the slab held still, so by the reduced mass the stretch of a bond to one of its atoms is too low, by up to about half where that atom is much the lighter. Reactants and products are each at their lowest found, and apart, from runs that aren't among those timed here. Atoms count as bonded within 1.22 times the sum of their covalent radii plus 0.1 Å, and hollows of different stacking aren't told apart.", "search": "The learned potential PET-MAD began 18 scans and 40 guesses with the bonds half made, and refined the lowest, which it also tried at 24 other places. Another learned potential climbed from 32 copies of the lowest tops. DFT tried 2 of the lowest paths, and a lower one may exist. Moves between sites and conformers are taken to be faster than the step. One calculator jumped between all these structures, which is the likely cause of any warning on its trajectory's energy.", "known_errors": ["Against 15 barriers of small molecules on Ru, Rh, Ir and NiAl, derived from measurements (three are those of functionals that match molecular beams, one of them RPBE), the mean absolute error was 0.41 eV (46% of the mean size) in rev-vdW-DF2, 0.50 (55%) in r²SCAN+rVV10, 0.35 (39%) in optB88-vdW and 0.16 (18%) in RPBE. On average rev-vdW-DF2 put the 7 from the gas 0.56 eV (77%) too low, the 5 splittings on the surface 0.29 eV (31%) too low and the 3 recombinations 0.28 eV (22%) too high. In rev-vdW-DF2, 29 differences between them of over 0.2 eV (0.87 on average) were 58% off, and 86% had the right sign. So rev-vdW-DF2 missed our pass mark (0.2 eV and 25%, with differences under 50% off and 85% right in sign). RPBE met it. Trends between faces are barely tested. No measured case had a halogen, a precursor or a large ligand, or was on Mo or a silicide.", "In all 26 whole reactions that were checked against tabulated enthalpies (of metal halides, carbonyls and RuO₄), all four methods put the way from the gaseous precursor to the film too far uphill, by a mean 1.6 to 1.9 eV a molecule (47% to 57% of the mean size). Their spread doesn't show this error, and how it's shared among the steps is unknown.", "A random 162 steps were searched again on PET-MAD alone, about three times as hard and from another seed. In rev-vdW-DF2 its top was over 0.1 eV lower (about 14% of a typical barrier) in 24, and that much higher in 11. Only 10 of the lower ones were converged saddles that lead to the products, and those were at most 0.5 eV lower.", "As a test of the program alone, VASP made r²SCAN+rVV10 single points on the same structures for 1099 steps of smaller fragments without spin. Its barriers differed from our DFT code's by a mean 0.004 eV (0.6% of their mean size), and by at most 0.03."], "outcome": "The top is a saddle that was converged on DFT's forces, with a negative curvature along its mode. DFT relaxations from its two sides gave the structures before and after it. Those could stop at 0.05 eV/Å, so either may be a shelf and no true minimum.", "top_above_the_reactants_eV": {"rev-vdW-DF2": 1.24, "r²SCAN+rVV10": 1.19, "optB88-vdW": 1.2, "RPBE": 0.88, "range": "0.36 eV, 32% of their mean size (0.05 eV without RPBE)"}, "reaction_energy_eV": {"rev-vdW-DF2": 0.88, "r²SCAN+rVV10": 0.73, "optB88-vdW": 0.8, "RPBE": 0.42, "range": "0.46 eV, 65% of their mean size (0.15 eV without RPBE)", "signs": "agree"}, "rates": {"about": "By transition-state theory, at kT/h over the highest in free energy of the top and the two sides, with no tunnelling, diffusion or count of equivalent paths. Where two fragments meet, a constant is per site, and is to be multiplied by both coverages. The adsorbate's atoms vibrate harmonically on a rigid slab, with imaginary modes and those under 50 cm⁻¹ raised to that, which understates the entropy of what is loosely bound.", "°C": [200, 300, 400], "forward": {"rev-vdW-DF2_zero_point_change_to_the_top_eV": -0.03, "rev-vdW-DF2_prefactor_over_the_top_at_300_°C_per_s": "2.5e+13", "log10_rate_constant_per_s": {"rev-vdW-DF2": [0.5, 2.8, 4.4], "r²SCAN+rVV10": [1.0, 3.2, 4.8], "optB88-vdW": [0.9, 3.2, 4.7], "RPBE": [4.3, 5.9, 7.1], "range": [3.8, 3.1, 2.7], "range_without_RPBE": [0.5, 0.4, 0.4]}}, "backward": {"rev-vdW-DF2_zero_point_change_to_the_top_eV": -0.02, "rev-vdW-DF2_prefactor_over_the_top_at_300_°C_per_s": "6.1e+12", "log10_rate_constant_per_s": {"rev-vdW-DF2": [9.2, 9.8, 10.3], "r²SCAN+rVV10": [8.1, 9.0, 9.6], "optB88-vdW": [8.8, 9.5, 10.0], "RPBE": [8.0, 8.9, 9.5], "range": [1.2, 0.9, 0.8], "range_without_RPBE": [1.1, 0.8, 0.7]}}}, "in_rev-vdW-DF2": {"apart": {"HfH(Cp)*": "Hf to 4 Hf and 1 N; C to 1 Hf; H to 1 Hf", "Hf(Cp)*": "Hf to 4 Hf and 1 N", "H*": "H to 1 Hf"}, "along_the_path": {"before": {"eV_against_the_top_on_the_structures_mesh": -1.1, "parting_Hf1–H12_Å": 1.96, "bonded": "Hf to 4 Hf and 1 N; H to 1 Hf"}, "top": {"eV_against_the_top_on_the_structures_mesh": 0.0, "parting_Hf1–H12_Å": 3.4, "bonded": "Hf to 4 Hf and 1 N; H to 1 Hf"}, "after": {"eV_against_the_top_on_the_structures_mesh": -0.06, "parting_Hf1–H12_Å": 3.83, "bonded": "Hf to 4 Hf and 1 N; H to 2 Hf"}}, "at_the_top": {"bonds_to_the_slab_Å": {"Hf1–N(s)": [2.12], "Hf1–Hf(s)": [3.1, 3.14, 3.16, 3.17], "H12–Hf(s)": [2.01]}, "own_bonds_Å": {"Hf1–C2": 2.5, "Hf1–C4": 2.52, "C2–C4": 1.42, "Hf1–C6": 2.53, "C4–C6": 1.42, "Hf1–C8": 2.52, "C6–C8": 1.42, "Hf1–C10": 2.5, "C2–C10": 1.43, "C8–C10": 1.42}, "bader_charge_e": -0.22, "bader_charges_e": {"Hf1": 0.96, "C2": -0.17, "C4": -0.15, "C6": -0.15, "C8": -0.16, "C10": -0.17}, "work_function_eV": {"clean": 2.87, "with_it": 3.61}, "d_band_centre_of_the_bonded_atoms_when_clean_eV": 1.44, "moment_of_the_cell_μB": 1.12, "largest_move_of_a_slab_atom_Å": 0.23, "wavenumbers_cm-1": "365i 37 38 47 89 90 127 266 271 275 592 593 742 753 757 769 824 830 843 859 1000 1001 1050 1053 1116 1192 1245 1348 1358 1421 1422 3127 3130 3142 3145 3155", "structure_Å": "Hf1 0.00 0.00 2.09; C2 -1.24 0.27 4.24; H3 -2.29 0.57 4.22; C4 -0.13 1.15 4.32; H5 -0.17 2.24 4.32; C6 1.05 0.37 4.35; H7 2.07 0.75 4.40; C8 0.67 -1.00 4.30; H9 1.35 -1.85 4.31; C10 -0.75 -1.06 4.23; H11 -1.34 -1.97 4.20; H12 0.64 3.31 1.67; Hf(s) 2.13 -0.95 -0.04; Hf(s) -0.98 -2.04 -0.04; Hf(s) 1.06 2.19 0.06; Hf(s) -2.02 1.09 -0.06; N(s) 0.06 0.07 -0.04"}}, "run_times": ["a search for a fragment's poses with the learned potential PET-MAD (92 atoms): 526 s on 16 vCPUs (Intel Xeon).", "a search for a step's saddles with the learned potential PET-MAD (92 atoms): 957 s on 16 vCPUs (AMD EPYC).", "rev-vdW-DF2 search for a saddle and its ends in our DFT code, with the learned potential PET-MAD choosing the steps (92 atoms): 3,284 s on 16 vCPUs (Intel Xeon).", "rev-vdW-DF2 relaxation of a slab in our DFT code (80 atoms): 41 s on 16 vCPUs (AMD EPYC).", "rev-vdW-DF2 single point on a slab in our DFT code, with a search for lower electronic states, 3 runs (80 to 92 atoms): 50 to 674 s each on 16 vCPUs (AMD EPYC, Intel Xeon).", "r²SCAN+rVV10 single point on a slab in our DFT code, with a search for lower electronic states, 2 runs (80 to 92 atoms): 185 to 1,228 s each on 16 vCPUs (AMD EPYC).", "optB88-vdW single point on a slab in our DFT code, with a search for lower electronic states, 2 runs (80 to 92 atoms): 68 to 463 s each on 16 vCPUs (AMD EPYC).", "RPBE single point on a slab in our DFT code, with a search for lower electronic states, 2 runs (80 to 92 atoms): 60 to 475 s each on 16 vCPUs (AMD EPYC).", "searches for saddles and their ends with a learned potential, and not DFT (92 atoms): 15 s on one shared H100.", "rev-vdW-DF2 force constants of an adsorbate by finite differences in our DFT code, 2 runs (92 atoms): 1,100 to 1,286 s each on 16 vCPUs (AMD EPYC)."]}